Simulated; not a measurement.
{"title": "The residual resistivity of amorphous Ru45Ta30N25", "composition, at.%": {"Ru": 45.0, "Ta": 30.0, "N": 25.0}, "series": ["The residual resistivity of amorphous Ru–Ta–N with Ru:Ta about 3:2", "The residual resistivity of amorphous Ru–Ta–N with about 25 at.% N"], "method": "The Kubo–Greenwood formula, summed by our own script on the levels and velocities of plane-wave PAW DFT in VASP 6.6.1, in r²SCAN, PBEsol and LDA, all on structures that PBEsol relaxed at 520 eV on 2×2×2 k-points. Each method has one self-consistent run on each cell, on 8 other inequivalent k-points, at 400 eV, with a Gaussian smearing of 0.1 eV and the PBE PAW datasets N, Ru and Ta. The runs have no spin, and no moments were tried. A periodic cell conducts perfectly by itself, so each one's conductivity, as a mean over directions, was summed with an added scattering rate η of 0.1 to 0.5 eV (a Lorentzian's half width), and fitted to 1/(ρ + aη) + cη. The result is the cells' mean ρ, and the extrapolation is our own. The atoms are at rest, so it leaves out phonons, as well as grain boundaries, surfaces, spin–orbit coupling and localisation beyond the cell.", "structures found by": "Three glasses of 140 atoms in a cube were quenched on the learned potential PET-MAD-XS, which has no spin, with every mass set to 40 u. Each random packing was held at 4200 K for 4 ps, cooled to 1260 K at a fixed volume, in 20 ps, and then further at zero pressure. The learned potential PET-MAD relaxed its atoms, and PBEsol then relaxed those and its volume. That is a far faster quench than any real one, and a deposited film may be less dense, differently ordered, partly crystalline or of several phases.", "our tests": "We haven't tested the size of the glass's cell, or the speed of its quench.", "lab check": "This method missed its lab check on glasses. r²SCAN (or PBEsol, for one with moments) was off by a factor of 1.5 on average, where our limit for passing is 1.35, against the measured resistivities of 14 amorphous alloys of transition metals with Si, Al or N. It was too low for 12 of them, and sevenfold too low for the richest in Si. It also put two of Ti with Si in the wrong order, among three pairs that differ only in composition. All were of two elements, only one had N, and none had Cu, Ru, Rh, Ir, B, C, O or two transition metals.", "results": {"r²SCAN": {"the residual resistivity, in µΩ·cm": 190, "the same from each cell alone, µΩ·cm": [189, 201, 179], "the same from η of 0.2 to 0.6 eV, µΩ·cm": 188, "states at the Fermi level, per eV and atom": 0.58}, "PBEsol": {"the residual resistivity, in µΩ·cm": 177, "the same from each cell alone, µΩ·cm": [177, 187, 167], "the same from η of 0.2 to 0.6 eV, µΩ·cm": 175, "states at the Fermi level, per eV and atom": 0.63}, "LDA": {"the residual resistivity, in µΩ·cm": 175, "the same from each cell alone, µΩ·cm": [175, 185, 165], "the same from η of 0.2 to 0.6 eV, µΩ·cm": 173, "states at the Fermi level, per eV and atom": 0.63}}, "the methods' range, as % of their mean": 8, "each element's rough share of the states at the Fermi level within the atoms' spheres, in r²SCAN, %": {"Ru": 73, "Ta": 23, "N": 4}, "the relaxed cells, in PBEsol": {"density, g/cm³": 13.0, "shortest and typical distance from an atom of the first element to the nearest of the second, Å": {"N–N": [2.44, 2.69], "N–Ta": [1.94, 2.06], "N–Ru": [1.91, 2.09], "Ta–Ta": [2.73, 3.01], "Ta–Ru": [2.37, 2.62], "Ru–Ru": [2.34, 2.55]}}, "the first cell": {"vectors, Å": [[12.271, 0.0, 0.0], [0.0, 12.271, 0.0], [0.0, 0.0, 12.271]], "atoms, Å": [["N", 11.2, 10.24, 2.29], ["N", 5.57, 5.45, 0.58], ["N", 0.85, 6.4, 2.18], ["N", 8.24, 7.3, 2.46], ["N", 6.49, 8.43, 9.97], ["N", 10.62, 7.42, 1.2], ["N", 1.58, 9.12, 2.99], ["N", 12.14, 8.29, 7.4], ["N", 8.74, 10.28, 3.2], ["N", 0.17, 11.5, 4.59], ["N", 11.96, 8.43, 10.25], ["N", 10.33, 10.45, 9.11], ["N", 9.6, 5.24, 0.87], ["N", 8.8, 5.98, 4.72], ["N", 6.72, 1.17, 10.23], ["N", 9.53, 0.59, 2.74], ["N", 10.27, 0.61, 5.71], ["N", 4.76, 2.44, 4.59], ["N", 11.27, 7.65, 3.79], ["N", 7.8, 3.29, 12.1], ["N", 10.63, 10.46, 6.09], ["N", 11.22, 4.83, 3.64], ["N", 6.59, 8.02, 0.43], ["N", 2.78, 8.51, 7.6], ["N", 1.78, 2.57, 5.24], ["N", 11.36, 2.97, 5.32], ["N", 6.66, 0.27, 4.57], ["N", 2.37, 6.65, 4.6], ["N", 9.18, 0.36, 9.23], ["N", 7.01, 10.99, 10.42], ["N", 6.65, 1.39, 1.46], ["N", 7.36, 10.74, 0.89], ["N", 8.98, 0.5, 12.23], ["N", 7.63, 5.8, 11.12], ["N", 9.61, 10.18, 11.9], ["Ru", 3.25, 10.08, 3.22], ["Ru", 10.14, 2.33, 6.87], ["Ru", 3.33, 8.47, 10.95], ["Ru", 3.67, 6.29, 9.37], ["Ru", 2.61, 4.58, 4.72], ["Ru", 5.14, 5.68, 2.52], ["Ru", 3.38, 4.31, 7.55], ["Ru", 2.89, 11.62, 1.21], ["Ru", 0.32, 0.18, 0.43], ["Ru", 1.2, 5.32, 8.8], ["Ru", 8.77, 9.9, 6.47], ["Ru", 4.63, 4.2, 10.19], ["Ru", 6.14, 10.63, 7.04], ["Ru", 3.3, 3.39, 0.19], ["Ru", 2.42, 1.14, 11.73], ["Ru", 10.7, 1.89, 11.99], ["Ru", 5.45, 8.9, 3.64], ["Ru", 5.98, 3.87, 7.7], ["Ru", 0.98, 7.77, 11.66], ["Ru", 9.4, 6.13, 8.29], ["Ru", 7.49, 5.56, 6.44], ["Ru", 0.04, 2.04, 8.27], ["Ru", 3.76, 11.97, 7.06], ["Ru", 4.14, 3.29, 2.77], ["Ru", 1.92, 4.69, 1.96], ["Ru", 3.66, 6.16, 0.25], ["Ru", 2.99, 10.14, 8.95], ["Ru", 8.51, 3.82, 8.21], ["Ru", 1.16, 11.99, 7.62], ["Ru", 4.87, 1.65, 11.01], ["Ru", 11.05, 4.33, 8.26], ["Ru", 8.92, 7.16, 10.51], ["Ru", 7.7, 3.04, 5.85], ["Ru", 9.19, 7.43, 6.22], ["Ru", 11.49, 1.24, 2.36], ["Ru", 1.64, 5.26, 11.37], ["Ru", 7.74, 8.29, 8.35], ["Ru", 4.38, 6.85, 4.89], ["Ru", 7.93, 4.01, 3.31], ["Ru", 8.23, 0.34, 5.97], ["Ru", 1.24, 9.64, 6.94], ["Ru", 10.0, 2.19, 9.52], ["Ru", 5.4, 10.93, 1.8], ["Ru", 2.08, 11.32, 5.12], ["Ru", 4.85, 11.43, 4.64], ["Ru", 0.31, 0.62, 10.19], ["Ru", 2.16, 9.25, 0.97], ["Ru", 6.45, 8.15, 6.09], ["Ru", 4.32, 10.91, 11.32], ["Ru", 0.09, 10.4, 9.36], ["Ru", 6.95, 5.7, 9.12], ["Ru", 2.42, 1.91, 7.2], ["Ru", 4.6, 1.99, 8.45], ["Ru", 4.58, 1.16, 1.27], ["Ru", 2.81, 0.38, 9.41], ["Ru", 1.81, 10.82, 11.21], ["Ru", 11.86, 6.37, 6.86], ["Ru", 5.11, 6.23, 7.28], ["Ru", 2.07, 1.67, 2.06], ["Ru", 11.47, 6.23, 10.24], ["Ru", 11.92, 3.66, 10.47], ["Ru", 7.0, 3.17, 10.18], ["Ru", 10.49, 3.75, 1.97], ["Ta", 5.58, 1.33, 6.13], ["Ta", 6.88, 0.15, 12.02], ["Ta", 7.57, 6.06, 0.95], ["Ta", 5.74, 6.83, 11.14], ["Ta", 10.57, 8.46, 11.77], ["Ta", 7.45, 9.06, 2.13], ["Ta", 5.38, 4.36, 5.09], ["Ta", 9.28, 4.42, 11.23], ["Ta", 8.24, 10.82, 8.73], ["Ta", 3.07, 1.28, 4.33], ["Ta", 6.43, 1.95, 3.41], ["Ta", 0.62, 2.93, 0.42], ["Ta", 5.01, 8.53, 8.68], ["Ta", 0.41, 3.24, 3.56], ["Ta", 9.45, 11.25, 1.45], ["Ta", 7.64, 1.41, 8.29], ["Ta", 5.48, 11.88, 9.26], ["Ta", 4.69, 8.81, 0.87], ["Ta", 2.28, 3.05, 9.75], ["Ta", 0.15, 1.06, 5.51], ["Ta", 3.91, 9.39, 6.04], ["Ta", 8.65, 2.05, 1.35], ["Ta", 7.31, 10.55, 4.6], ["Ta", 7.61, 9.37, 11.43], ["Ta", 9.92, 6.25, 2.78], ["Ta", 11.23, 8.64, 5.56], ["Ta", 0.75, 3.94, 6.55], ["Ta", 5.95, 3.42, 0.66], ["Ta", 2.74, 7.26, 2.63], ["Ta", 10.13, 4.7, 5.56], ["Ta", 10.62, 11.99, 7.61], ["Ta", 0.76, 11.17, 2.66], ["Ta", 2.44, 6.59, 6.67], ["Ta", 6.96, 6.67, 4.01], ["Ta", 0.36, 6.16, 4.29], ["Ta", 10.5, 8.49, 8.62], ["Ta", 9.69, 2.06, 4.22], ["Ta", 1.32, 7.88, 9.05], ["Ta", 12.16, 8.41, 2.08], ["Ta", 11.78, 5.74, 0.54], ["Ta", 10.4, 11.4, 4.12], ["Ta", 10.25, 11.8, 10.77]]}, "run_times": ["melting and quenching, on the learned potential PET-MAD-XS, 3 runs (140 atoms): 1,196 to 1,211 s each on 4 vCPUs (AMD EPYC).", "relaxations with the learned potential PET-MAD, and not DFT, 3 runs (140 atoms): 32 to 36 s each on 4 vCPUs (AMD EPYC).", "PBEsol relaxation, in VASP, 6 runs (140 atoms): 480 to 3,660 s each on 32 vCPUs (AMD EPYC, Intel Xeon).", "r²SCAN single point with optical matrix elements, in VASP, 3 runs (140 atoms): 909 to 1,173 s each on 32 vCPUs (AMD EPYC, Intel Xeon).", "PBEsol single point with optical matrix elements, in VASP, 3 runs (140 atoms): 595 to 1,182 s each on 32 vCPUs (AMD EPYC).", "LDA single point with optical matrix elements, in VASP, 3 runs (140 atoms): 624 to 1,233 s each on 32 vCPUs (AMD EPYC, Intel Xeon)."]}